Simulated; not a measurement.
{"formula": "La5Ga2Sn", "space_group": "I4/mcm", "property": "magnetic ground state among collinear orders", "method": {"name": "r²SCAN", "program": "dft", "known_error": "On metals with no moment on V to Ni or in an f shell in our tests, it told rightly whether a magnet has a net moment or is an antiferromagnet in 4 of 7, gave moments to 7 of 18 that have no magnetic order, and made weak magnets' moments several times too large. Its competing phases and elements may have used any of our builds. Put on one zero, their energies agreed within 0.13 meV per atom in nine of ten, but about one magnetic run in fifty ended in another state."}, "notes": ["The moments are spins alone, and a site's is that within a sphere whose radius is about 0.4 of its atom's shortest bond.", "A label such as La1 counts that element's sites, in the structure's order.", "The values with spin–orbit coupling rest on a further run, with no atom moved and the spins started along c. All the others leave it out.", "r²SCAN can give a metal moments that are too large, or that the real one lacks, and can choose the wrong order."], "caution": "Some of these results are doubtful; see the notes after them.", "structure": {"cell": {"a": 8.451, "c": 14.017}, "sites": [["La", "4c", 0, 0, 0], ["La", "16l", 0.1694, 0.6694, 0.1453], ["Ga", "8h", 0.3776, 0.8776, 0], ["Sn", "4a", 0, 0, 0.25]], "relaxed_in": "r²SCAN", "starting_structure": "a calculated one from the Alexandria database"}, "values": {"magnetic_order": "ferromagnetic", "kind_of_order_is_decided_in_this_method": true, "net_moment_μB_per_formula_unit": 0.37, "magnetisation_T": 0.017, "site_moments_μB": {"La1": -0.19, "La2": 0.06}, "spin_polarisation_at_fermi_level_percent": -19, "with_spin_orbit": {"sizes_of_spin_moments_μB": {"La": {"from": 0.06, "to": 0.19}}, "net_spin_moment_μB_per_formula_unit": 0.41}, "without_it_on_the_same_k_points": {"sizes_of_spin_moments_μB": {"La": {"from": 0.06, "to": 0.19}}, "net_spin_moment_μB_per_formula_unit": 0.4}, "list_of_orders": [{"order": "parallel spins", "energy_meV_per_magnetic_atom": 0}, {"order": "no moments", "energy_meV_per_magnetic_atom": 93}]}, "ground_state": {"method": "r²SCAN", "program": "dft", "energy_above_hull_meV_per_atom": 0}, "notes_on_the_results": {"notes": ["By their coarse meshes of k-points, the list's energies can be several meV off.", "The polarisation is averaged over about 0.1 eV, and is negative since it favours the minority spin.", "This is the lowest state found from eight collinear starts. The list's distances and energies, per magnetic atom, are from rougher runs with fewer k-points, on the structure relaxed from parallel spins. With the two compared states relaxed and with the full k-points, the best other state lies 84 meV per magnetic atom higher. The atoms that count as magnetic here are 1/5 of the La."]}}